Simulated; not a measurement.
{"formula": "IrBiP", "space_group": "P2_1/c", "property": "lattice thermal conductivity", "of": {"temperature_K": 300}, "method": {"name": "the phonons' Boltzmann equation with three-phonon, four-phonon and isotope scattering, and wave-like tunnelling between branches, on forces from r²SCAN", "program": "The DFT code, phono3py 4.13 and FourPhonon 1.3, with our own scripts for the force constants", "known_error": "In our test of r²SCAN near 300 K on 44 crystals that are bonded in three dimensions, it lay typically 13% above single crystals' measured values and 50% above polycrystals', and one in ten was off by a factor of 2."}, "notes": ["Bi and P are ordered here on sites with like surroundings, over which a real sample may mix them at random. The conductivity is the ordered model's. Scattering by disorder is left out, so the disordered alloy's may be several times lower, above all where it mixes unlike masses.", "The conductivity is a mean over directions, for the perfect lattice as it is at 0 K, whether or not that survives to this temperature.", "The force constants were fitted to the forces in 118 randomly displaced supercells, with Born charges found by perturbation theory with r²SCAN.", "The strongest bonds set the cubic forces' share, which says little of a loosely held atom.", "The carriers' medians are weighted by the heat that each mode carries, and that of the free path needn't be the product of the other two. These medians follow whichever modes still carry the heat, so more scattering can raise them.", "Branches are counted from the lowest at each wavevector.", "The phonons' mesh has 729 wavevectors, and a listed mode's share of the heat is that of all its equivalent wavevectors together. The modes nearest Γ also stand for the longer waves that the mesh misses, so their shares, and those of the lowest frequencies, depend on the mesh.", "The grains' walls are taken to scatter every phonon. The values by axis within one grain include tunnelling.", "Wavevectors q are in the reciprocal axes of the conventional cell.", "The vibrations are calculated without spin–orbit coupling, which can shift them with such heavy atoms.", "The remaining notes are on the crystal's structure and ground state.", "Without spin–orbit coupling, the gap in r²SCAN of a compound of Pb, Bi or Po can be far wider than the real one, as it is in PbTe and Bi₂Te₃."], "values": {"conductivity_W_per_m_K": 22, "conductivity_by_axis_W_per_m_K": {"a": 21, "b": 23, "c": 22}, "principal_conductivities_W_per_m_K": [19, 23, 23], "isotopically_pure_conductivity_W_per_m_K": 22, "conductivity_in_100_nm_grains_W_per_m_K": 8.9, "conductivity_by_axis_within_one_100_nm_grain_W_per_m_K": {"a": 8.4, "b": 10, "c": 8.6}, "frequency_below_which_heat_is_carried_in_100_nm_grains_cm-1": {"50%": 74, "90%": 126}, "percent_of_heat_by_the_lowest_three_branches_in_100_nm_grains": 60, "lattice_thermal_diffusivity_mm2_per_s": 11, "isochoric_heat_capacity_MJ_per_m3_K": 1.9, "heat_carriers": {"median_free_path_nm": 130, "median_speed_km_per_s": 2.3, "median_lifetime_ps": 59, "percent_of_heat_capacity_that_carries_half_the_heat": 1.9}, "frequency_below_which_heat_is_carried_cm-1": {"50%": 59, "90%": 104}, "percent_of_heat_by_frequency_cm-1": {"0 to 20": 8, "20 to 40": 24, "40 to 60": 20, "60 to 80": 26, "80 to 100": 12, "100 to 120": 5, "120 to 140": 4, "over 140": 2}, "percent_of_heat_by_branch": {"1": 32, "2": 21, "3": 23, "4": 4, "5": 4, "6": 2, "7 to 36": 12}, "modes_that_carry_the_most_heat": [{"branch": 3, "at": "q = (1/9, 0, −1/9)", "equivalent_wavevectors": 2, "frequency_cm-1": 31, "speed_km_per_s": 4.3, "lifetime_ps": 320, "percent_of_heat": 2.5}, {"branch": 1, "at": "q = (0, 0, 1/9)", "equivalent_wavevectors": 2, "frequency_cm-1": 16, "speed_km_per_s": 2.6, "lifetime_ps": 590, "percent_of_heat": 1.6}, {"branch": 1, "at": "q = (0, 1/9, 0)", "equivalent_wavevectors": 2, "frequency_cm-1": 14, "speed_km_per_s": 2.3, "lifetime_ps": 710, "percent_of_heat": 1.6}, {"branch": 3, "at": "q = (0, 0, 1/9)", "equivalent_wavevectors": 2, "frequency_cm-1": 29, "speed_km_per_s": 4.6, "lifetime_ps": 160, "percent_of_heat": 1.4}, {"branch": 1, "at": "q = (1/9, 0, 0)", "equivalent_wavevectors": 2, "frequency_cm-1": 14, "speed_km_per_s": 2.3, "lifetime_ps": 620, "percent_of_heat": 1.3}, {"branch": 3, "at": "q = (0, 1/9, 1/9)", "equivalent_wavevectors": 4, "frequency_cm-1": 40, "speed_km_per_s": 4.5, "lifetime_ps": 88, "percent_of_heat": 1.3}, {"branch": 1, "at": "q = (0, 1/9, 1/9)", "equivalent_wavevectors": 4, "frequency_cm-1": 22, "speed_km_per_s": 2.8, "lifetime_ps": 210, "percent_of_heat": 1.1}, {"branch": 3, "at": "q = (1/9, 1/9, 0)", "equivalent_wavevectors": 4, "frequency_cm-1": 38, "speed_km_per_s": 4.4, "lifetime_ps": 80, "percent_of_heat": 1.1}], "heat_capacity_weighted_anharmonic_linewidth_percent_of_frequency": 0.49, "cubic_forces_at_classical_thermal_displacements_percent_of_harmonic": 13, "four_phonon_percent_of_heat_carrying_phonons_scattering": 4, "tunnelling_percent_of_conductivity": 0}, "structure": {"cell": {"a": 6.415, "b": 6.31, "c": 6.387, "beta": 112.63}, "sites": [["Ir", "4e", 0.1953, 0.0253, 0.2001], ["Bi", "4e", 0.3444, 0.6243, 0.1426], ["P", "4e", 0.1435, 0.14, 0.8321]], "relaxed_in": "r²SCAN", "starting_structure": "a calculated one from the Open Quantum Materials Database"}, "ground_state": {"method": "r²SCAN", "program": "dft", "energy_above_hull_meV_per_atom": 9, "magnetic_order": "none"}, "notes_on_the_results": {"notes": ["The direction of the lowest principal value lies 19° from the normal to b and c.", "The conductivity would be 5% higher without four-phonon scattering, and 3% lower in the relaxation-time approximation.", "Our own correction for the longest sound waves, which phono3py's mesh samples poorly, gives 10% of the conductivity.", "By the fitted force constants, the lowest optical mode at Γ is 75 cm⁻¹, with 79% of its kinetic energy on Bi and 16% on Ir; and the lowest mode of the waves that double the cell, at q = (1/2, 0, 0), is 50 cm⁻¹, moving the atoms mostly along c, with 47% of its kinetic energy on Bi and 45% on Ir. A mode can be low because its atoms are heavy, so these shares needn't show which atom is held most loosely.", "A separate calculation of its harmonic spectrum, by frozen waves, found no imaginary mode at its own wavevectors."]}, "run_times": {"this_property": ["Drawing of randomly displaced supercells: 1 s on 4 vCPUs (AMD EPYC).", "r²SCAN single point, 122 runs: from 9 s (36 atoms, 3×3×3 k-mesh) to 1.9 min (60 atoms, 72 k-points) on 16 vCPUs, summing to 63 min.", "r²SCAN DFPT permittivity and Born charges with their ground state (12 atoms, 180 k-points, 640-point k-mesh for the density and further k-points of its own for the field's response): 90 s on 16 vCPUs (AMD EPYC).", "phono3py and FourPhonon, phonon Boltzmann transport with three-phonon scattering and randomly sampled four-phonon processes, after a fit of force constants to given forces (12 atoms, 729 three-phonon q-points): 7.0 min on 16 vCPUs (AMD EPYC).", "Together these used 19 vCPU-hours."]}}